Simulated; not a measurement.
{"formula": "CsGe2Cl5", "space_group": "I4/mcm", "property": "electric field gradients and quadrupole couplings", "method": {"name": "r²SCAN+rVV10", "program": "dft", "known_error": "In our tests on 74 crystals, 83 quadrupole couplings of various elements lay typically 10% from the measured ones, and within 25% four times in five, though small ones can be far off."}, "notes": ["The gradients are for atoms at rest. Vzz is the tensor's principal value of largest size. A coupling is the size of eQVzz/h, for the isotope's tabulated quadrupole moment Q (Stone, IAEA, INDC(NDS)-0833, 2021). A site's number counts its element's sites in the structure's order.", "The remaining notes are on the crystal's structure and ground state.", "The gap of a halide in r²SCAN+rVV10 is typically 25 to 35% too narrow, by our tests."], "caution": "The crystal's structure or ground state is in some doubt; see the notes after the results.", "structure": {"cell": {"a": 7.999, "c": 14.346}, "sites": [["Cs", "4a", 0, 0, 0.25], ["Ge", "8h", 0.2094, 0.7094, 0], ["Cl", "4c", 0, 0, 0], ["Cl", "16l", 0.1568, 0.6568, 0.3773]], "relaxed_in": "r²SCAN+rVV10", "starting_structure": "a guess, made by putting other elements into another crystal's structure, and relaxing or resizing it with learned potentials"}, "values": {"sites": {"Cs": {"Vzz_1e21_V_per_m2": -1.43, "asymmetry": 0.0, "isotope": "133Cs", "quadrupole_coupling_size_MHz": 0.118, "highest_NQR_line_MHz": 0.025}, "Ge": {"Vzz_1e21_V_per_m2": 15.1, "asymmetry": 0.55, "isotope": "73Ge", "quadrupole_coupling_size_MHz": 71.6, "highest_NQR_line_MHz": 11.6}, "Cl1": {"Vzz_1e21_V_per_m2": -10.4, "asymmetry": 0.0, "Vzz_axis": "along c", "isotope": "35Cl", "quadrupole_coupling_size_MHz": 20.6, "highest_NQR_line_MHz": 10.3}, "Cl2": {"Vzz_1e21_V_per_m2": 13.1, "asymmetry": 0.1, "Vzz_axis": "towards a neighbouring Ge", "isotope": "35Cl", "quadrupole_coupling_size_MHz": 25.9, "highest_NQR_line_MHz": 13.0}}}, "ground_state": {"method": "r²SCAN+rVV10", "program": "dft", "energy_above_hull_meV_per_atom": 15, "magnetic_order": "none"}, "notes_on_the_results": {"notes": ["By Löwdin's projections, Cl1's p orbital along the axis of Vzz holds 1.90 electrons, and the two across it 1.73 each on average; Cl2's p orbital along the axis of Vzz holds 1.62 electrons, and the two across it 1.87 each on average. These counts move charge from anions to cations, so they compare only between sites with like neighbours, and to about 0.03 electron. In our tests such counts followed large changes of a gradient, but not always those of about 10%.", "The remaining notes are on the crystal's structure and ground state.", "Learned potentials relaxed some other structures of this formula and put them higher, and DFT didn't calculate them, so one may still be lower."]}, "run_times": {"this_property": ["r²SCAN+rVV10 single point with electric field gradients (16 atoms, 5×5×5 k-mesh): 48 s on 4 vCPUs (Intel Xeon).", "r²SCAN+rVV10 single point (16 atoms, 5×5×5 k-mesh): 61 s on 4 vCPUs (Intel Xeon).", "Together these used 7.3 vCPU-minutes."]}}